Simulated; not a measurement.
{"title": "On NiCl₂(10-14), one Ni atom takes 2 OCH₃ in exchange for the surface's halide", "sort": "ligand exchange", "process": "A model of a step in thermal atomic layer etching. Materials and reagents are varied systematically, so this pair needn't be a known or workable etch.", "surface": "NiCl₂(10-14). The reacting atom is one of the top Ni atoms, chosen for its low coordination. It starts with 5 Cl as neighbours, of which no Cl is terminal.", "notation": "Each energy is that of its equation's right side less the left, so it's negative where energy is released. What isn't in square brackets is a gas.", "series": [{"series": "On chlorides, heavier halides and chlorinated surfaces, a metal atom takes 2 OCH₃ in exchange for the surface's halide", "what_changes": "the surface", "here": "NiCl₂(10-14)"}, {"series": "On the (10-14) face of a dichloride of the CdCl₂ type, a metal atom takes 2 OCH₃ in exchange for the surface's halide", "what_changes": "the compound", "here": "NiCl₂"}, {"series": "On NiCl₂(10-14), one Ni atom takes 2 of an anionic ligand in exchange for the surface's halide", "what_changes": "the ligand", "here": "OCH₃"}, {"series": "On NiCl₂(10-14), one Ni atom takes one OCH₃ after another", "what_changes": "their number", "here": 2}, {"series": "On chlorides, heavier halides and chlorinated surfaces, a metal atom takes as many OCH₃ as its valence", "what_changes": "the surface", "here": "NiCl₂(10-14)"}], "method": {"slab": "The slab was cut from the crystal, at r²SCAN+rVV10's lattice, as a stoichiometric and nonpolar one whose ending the learned potential PET-MAD chose. Both its sides were relaxed in r²SCAN+rVV10 before its lowest atoms were held. Its ions start in high spin, all parallel. The searches for lower electronic states keep that order, and no Hubbard U is used. For this record DFT relaxed all but the 18 held atoms of the slab's 72 (Ni₂₄Cl₄₈), in a periodic cell of 12.48 by 12.48 Å at 112° (1.44 nm²) that is 27.5 Å high.", "dft": "Plane-wave PAW DFT in our DFT code, with a cutoff of 570 eV (around which the plane waves fade out), the Γ point alone, Gaussian smearing of 0.02 eV and a dipole correction. Each gas is one molecule in a box, at the same cutoff. Structures were converged on r²SCAN+rVV10's own forces, to 0.03 eV/Å unless a doubt says otherwise, by our optimiser, in which a learned potential only chooses the next point. Each energy is then a single point with a search for lower electronic states, magnetic ones included. The values in HSE06-D3(BJ), rev-vdW-DF2, RPBE and ωB97M-V are such single points on r²SCAN+rVV10's structures, and not those methods' own minima or saddles. RPBE has no dispersion term, so can put a state that dispersion binds, as it does a large adsorbed molecule, far too high.", "search": "Each changed surface was searched with the potential PET-MAD-S 1.6, learned from r²SCAN without spin, with D3(BJ) added, in 144 to 480 relaxations from random starts, short hot dynamics, ligands placed anew and hops of anions. That potential was shown Mg in place of Ni, and Zn for the reacting atom. The lowest forms were then annealed and ranked again by a second learned potential, for further starts. Only forms in which every ligand is whole and bonded to the reacting atom, and no other metal atom has moved by over 1.6 Å, were counted. Those counts include a deeper search, from new starts and with more moves of anions, for the surface with 2 OCH₃ on its Ni atom and 2 Cl fewer and the surface without its Ni atom and 2 Cl. The vacancy was also searched without the limit on moves, which gained 0.1 eV at most. Molecules' shapes and spins were searched with the learned potential OrbMol-v2. DFT relaxed the lowest one or few of each, and its own lowest is given. A lower form may exist.", "crystal": "The bulk crystal is NiCl₂ in the space group R-3m, relaxed in r²SCAN+rVV10, with a 7×7×7 mesh of k-points. It starts as a ferromagnet, and its largest moment in μB ends at 1.7 in HSE06-D3(BJ), 1.5 in RPBE, 1.4 in rev-vdW-DF2, 1.6 in r²SCAN+rVV10 and 1.7 in ωB97M-V."}, "known_errors": ["This sort missed our check against the temperatures at which chlorosilanes and TiCl₄ begin to etch fluoride powders, which tests only an order. Over 17 cases, the energy of an atom's whole removal from one flat face in r²SCAN+rVV10 put 28 of 38 like pairs (74%) in the measured order, where the mark was 75% and chance gives 50%. Those cases rest on seven slabs, and no other ligand or sort of surface was tested.", "A search with twice the effort and another seed led DFT to a form of one of the changed surfaces over 0.1 eV lower in 11 of 46 repeated cases (by up to 1.33 eV). Those repeats were made without any deeper search. On halides, slabs with 1.5 to 2.1 times the atoms changed 12 cases' energies by 0.076 eV on average (2.1% of their mean size), and by at most 0.22. VASP, on the same structures and where it found the same total moments, changed 26 cases' energies by 0.035 eV on average (1.3% of their mean size), and by at most 0.18. A finer k-mesh changed 24 cases' energies by 0.007 eV on average (0.2% of their mean size), and by at most 0.08.", "With two or more ligands on the atom, one search alone can miss a far lower form. ", "Molecules and crystals passed our check of the changes between like cases, against measured or tabulated enthalpies, which include the vibrations that these energies lack. r²SCAN+rVV10's mean errors, with their shares of the enthalpies' mean size, were 0.17 eV (5%) for 19 sublimations of halides, 0.10 eV (9%) for 13 gaseous dimers and adducts, 0.31 eV (33%) for 9 gas reactions that each exchange two to four F for Cl (half of it from InF₃ alone) and 0.33 eV (35%) for 4 reactions that form gaseous acetylacetonates. In the first two groups its values mostly lie above the enthalpies. On r²SCAN+rVV10's structures the four shares were 4, 8, 50 and 52% in HSE06-D3(BJ); 11, 10, 39 and 46% in rev-vdW-DF2; 43, 42, 41 and 53% in RPBE; 4, 5, 35 and 24% in ωB97M-V.", "Energies are electronic ones, extrapolated to no smearing, with no zero-point, thermal or entropy terms and no spin–orbit coupling. They hold for this slab and coverage, and the slab's size wasn't varied for this case.", "These are differences between minima. No barrier was calculated, nor any decomposition of the ligands, and each gas is the one written molecule, though some would condense or form larger ones."], "values": [{"quantity": "energy to take up the last ligand from its acid", "definition": "[the surface with 1 OCH₃ on its Ni atom and 1 Cl fewer] + CH₃OH → [the surface with 2 OCH₃ on its Ni atom and 2 Cl fewer] + HCl", "eV": {"r²SCAN+rVV10": 0.47, "HSE06-D3(BJ)": 0.59, "rev-vdW-DF2": 0.51, "RPBE": 0.74, "ωB97M-V": 0.45}, "agreement": "The 4 methods with dispersion agree on the sign, and span 0.14 eV, or 30% of r²SCAN+rVV10's value. RPBE, without dispersion, has the same sign as r²SCAN+rVV10."}, {"quantity": "energy for the atom to leave with its ligands", "definition": "[the surface with 2 OCH₃ on its Ni atom and 2 Cl fewer] → [the surface without its Ni atom and 2 Cl] + Ni(OCH₃)₂", "eV": {"r²SCAN+rVV10": 4.05, "HSE06-D3(BJ)": 3.82, "rev-vdW-DF2": 2.95, "RPBE": 1.29, "ωB97M-V": 4.31}, "agreement": "The 4 methods with dispersion agree on the sign, and span 1.36 eV, or 34% of r²SCAN+rVV10's value. RPBE, without dispersion, has the same sign as r²SCAN+rVV10."}, {"quantity": "energy for the atom to leave as its plain halide", "definition": "[the starting surface] → [the surface without its Ni atom and 2 Cl] + NiCl₂", "eV": {"r²SCAN+rVV10": 3.42, "HSE06-D3(BJ)": 3.31, "rev-vdW-DF2": 2.75, "RPBE": 1.39, "ωB97M-V": 3.47}, "agreement": "The 4 methods with dispersion agree on the sign, and span 0.72 eV, or 21% of r²SCAN+rVV10's value. RPBE, without dispersion, has the same sign as r²SCAN+rVV10."}, {"quantity": "energy of the whole removal from this site", "definition": "[the starting surface] + 2 CH₃OH → [the surface without its Ni atom and 2 Cl] + Ni(OCH₃)₂ + 2 HCl", "eV": {"r²SCAN+rVV10": 4.83, "HSE06-D3(BJ)": 4.86, "rev-vdW-DF2": 3.84, "RPBE": 2.66, "ωB97M-V": 5.05}, "agreement": "The 4 methods with dispersion agree on the sign, and span 1.21 eV, or 25% of r²SCAN+rVV10's value. RPBE, without dispersion, has the same sign as r²SCAN+rVV10."}, {"quantity": "energy of the whole removal from the bulk crystal", "definition": "[one Ni atom's share of the bulk crystal] + 2 CH₃OH → Ni(OCH₃)₂ + 2 HCl", "eV": {"r²SCAN+rVV10": 4.02, "HSE06-D3(BJ)": 4.12, "rev-vdW-DF2": 3.12, "RPBE": 2.16, "ωB97M-V": 4.2}, "agreement": "The 4 methods with dispersion agree on the sign, and span 1.08 eV, or 27% of r²SCAN+rVV10's value. RPBE, without dispersion, has the same sign as r²SCAN+rVV10."}], "notes": ["HSE06-D3(BJ)'s values are less sure, since the program warned of the surface with 2 OCH₃ on its Ni atom and 2 Cl fewer (dispersion reference change).", "D3's coefficients for Ni switch near these structures, by a step of about 0.05 eV for each such atom, so HSE06-D3(BJ)'s values, and any that build on them, are less sure.", "rev-vdW-DF2's values are less sure, since the program warned of the surface with 2 OCH₃ on its Ni atom and 2 Cl fewer (lower energy magnetic state)."], "states": {"about": "All of these are r²SCAN+rVV10's, unless a key names another method. An atom's number is its place in the cell, and a bonded neighbour is any atom within about 1.3 times the sum of the covalent radii. Atoms' moments are Hirshfeld's. A slab's gap and edges are those of the whole thin slab at its k-points, surface states and underside included, so they aren't the material's own. Where a molecule has no bound empty level, its LUMO is a state of its box. The dipole is the whole cell's, and is positive where its positive end is on top. Numbers differ from state to state. Positions are those of the reacting atom, its ligands and their bonded neighbours, or of the atoms around a vacancy, with the vacuum along +z.", "each": [{"state": "the starting surface", "formula": "Ni₂₄Cl₄₈", "bonded_neighbours_Å": {"Ni23": "Cl61 2.30, Cl66 2.30, Cl48 2.32, Cl58 2.41, Cl57 2.41"}, "bonds_that_tie_it_to_the_surface_Å": {"Ni23": [2.3, 2.3, 2.32, 2.41, 2.41]}, "bader_charges_e": {"Ni23": 1.11}, "moments_muB": {"cell": 48.0, "Ni23": 1.62, "sizes on the other Ni": "1.59 to 1.62"}, "gap_eV": {"r²SCAN+rVV10": 1.77, "HSE06-D3(BJ)": 3.66}, "band_edges_from_the_vacuum_eV": {"r²SCAN+rVV10": {"highest_filled": -6.74, "lowest_empty": -4.97}, "HSE06-D3(BJ)": {"highest_filled": -7.54, "lowest_empty": -3.88}}, "dipole_e_Å": 0.0, "positions_Å": "Ni23 9.66 1.98 13.49; Cl48 9.74 2.10 11.17; Cl57 9.17 4.34 13.56; Cl58 12.03 2.41 13.56; Cl61 10.26 -0.20 13.86; Cl66 7.41 1.73 13.87"}, {"state": "the surface with 1 OCH₃ on its Ni atom and 1 Cl fewer", "formula": "Ni₂₄CH₃OCl₄₇", "other_starts_relaxed_by_dft_lie_higher_by_eV": [0.0, 0.0, 0.0, 0.18], "bonded_neighbours_Å": {"Ni23": "O72 2.09, Cl65 2.28, Cl48 2.31, Cl60 2.34, Cl57 2.43"}, "bonds_that_tie_it_to_the_surface_Å": {"Ni23": [2.28, 2.31, 2.34, 2.43]}, "ligands'_bonds_to_metal_atoms_Å": ["OCH₃: O72–Ni16 2.05, O72–Ni22 2.09, O72–Ni23 2.09"], "rise_from_its_starting_place_Å": -0.1, "bader_charges_e": {"Ni23": 1.15, "O72": -1.16, "sum over the ligands": -0.59}, "moments_muB": {"cell": 48.0, "Ni23": 1.63, "O72": 0.18, "sizes on the other Ni": "1.59 to 1.63"}, "gap_eV": {"r²SCAN+rVV10": 1.71, "HSE06-D3(BJ)": 3.61}, "dipole_e_Å": 0.11}, {"state": "the surface with 2 OCH₃ on its Ni atom and 2 Cl fewer", "formula": "Ni₂₄C₂H₆O₂Cl₄₆", "other_starts_relaxed_by_dft_lie_higher_by_eV": [0.0, 0.05, 0.08], "bonded_neighbours_Å": {"Ni23": "O71 2.12, O76 2.12, Cl48 2.30, Cl64 2.32, Cl59 2.32"}, "bonds_that_tie_it_to_the_surface_Å": {"Ni23": [2.3, 2.32, 2.32]}, "ligands'_bonds_to_metal_atoms_Å": ["OCH₃: O71–Ni19 2.04, O71–Ni23 2.12, O71–Ni24 2.09", "OCH₃: O76–Ni16 2.04, O76–Ni22 2.09, O76–Ni23 2.12"], "rise_from_its_starting_place_Å": -0.14, "bader_charges_e": {"Ni23": 1.18, "O71": -1.16, "O76": -1.16, "sum over the ligands": -1.2}, "moments_muB": {"cell": 48.0, "Ni23": 1.64, "O71": 0.17, "O76": 0.17, "sizes on the other Ni": "1.59 to 1.63"}, "gap_eV": {"r²SCAN+rVV10": 1.6, "HSE06-D3(BJ)": 3.54}, "band_edges_from_the_vacuum_eV": {"r²SCAN+rVV10": {"highest_filled": -6.43, "lowest_empty": -4.83}, "HSE06-D3(BJ)": {"highest_filled": -7.3, "lowest_empty": -3.76}}, "dipole_e_Å": 0.2, "positions_Å": "Ni16 9.19 4.36 11.14; Ni19 12.04 2.44 11.14; Ni22 6.95 3.90 13.41; Ni23 9.71 2.05 13.35; Ni24 12.46 0.19 13.41; Cl48 9.68 2.02 11.05; Cl59 10.28 -0.11 13.97; Cl64 7.49 1.77 13.97; O71 11.81 2.17 13.15; C72 12.49 3.07 14.04; H73 13.57 2.95 13.97; H74 12.25 4.10 13.79; H75 12.18 2.86 15.07; O76 9.02 4.05 13.15; C77 9.61 5.01 14.04; H78 10.64 5.20 13.77; H79 9.07 5.96 13.98; H80 9.56 4.64 15.07"}, {"state": "CH₃OH", "formula": "CH₄O", "bonded_neighbours_Å": {"H1": "O2 0.96"}, "bader_charges_e": {"H1": 0.56, "O2": -1.11}}, {"state": "HCl", "formula": "HCl", "bonded_neighbours_Å": {"H1": "Cl2 1.28"}, "bader_charges_e": {"H1": 0.29, "Cl2": -0.29}}, {"state": "the surface without its Ni atom and 2 Cl", "formula": "Ni₂₃Cl₄₆", "other_starts_relaxed_by_dft_lie_higher_by_eV": [0.0, 1.11], "bonded_neighbours_Å": {"Cl47": "Ni19 2.32, Ni16 2.32", "Cl57": "Ni23 2.20, Ni19 2.41", "Cl56": "Ni22 2.20, Ni16 2.41", "Ni23": "Cl57 2.20, Cl59 2.24, Cl60 2.29, Cl58 2.30", "Ni22": "Cl56 2.20, Cl63 2.24, Cl54 2.29, Cl45 2.29", "Cl59": "Ni23 2.24, Ni17 2.34", "Ni21": "Cl52 2.36, Cl53 2.37, Cl55 2.38, Cl58 2.40, Cl33 2.40, Cl60 2.44", "Ni17": "Cl61 2.29, Cl33 2.32, Cl59 2.34, Cl48 2.39, Cl60 2.41"}, "moments_muB": {"cell": 46.0, "sizes on the other Ni": "1.59 to 1.64"}, "gap_eV": {"r²SCAN+rVV10": 1.41, "HSE06-D3(BJ)": 3.27}, "dipole_e_Å": 0.2, "positions_Å": "Ni17 15.47 -1.84 13.50; Ni21 15.00 0.59 11.11; Ni22 6.77 4.25 13.47; Ni23 12.85 0.17 13.47; Cl47 9.73 2.09 11.12; Cl56 8.97 4.28 13.61; Cl57 12.05 2.21 13.61; Cl59 13.18 -2.00 13.97"}, {"state": "Ni(OCH₃)₂", "formula": "NiC₂H₆O₂", "other_starts_relaxed_by_dft_lie_higher_by_eV": [0.11, 0.47], "bonded_neighbours_Å": {"Ni1": "O2 1.69, O7 1.69"}, "bader_charges_e": {"Ni1": 1.02, "O2": -1.14, "O7": -1.14}, "moments_muB": {"molecule": 2.0, "Ni1": 1.38, "O2": 0.26, "O7": 0.26}, "homo_lumo_gap_eV": {"r²SCAN+rVV10": 2.1, "HSE06-D3(BJ)": 4.19}, "positions_Å": "Ni1 9.62 8.38 8.09; O2 10.89 7.27 7.96; C3 12.19 6.89 8.25; H4 12.72 6.63 7.33; H5 12.74 7.70 8.75; H6 12.20 6.02 8.91; O7 8.35 9.49 8.23; C8 7.03 9.84 8.00; H9 6.62 9.32 7.13; H10 6.41 9.60 8.87; H11 6.96 10.92 7.82"}, {"state": "NiCl₂", "formula": "NiCl₂", "bonded_neighbours_Å": {"Ni1": "Cl3 2.04, Cl2 2.04"}, "bader_charges_e": {"Ni1": 0.99, "Cl3": -0.49}, "moments_muB": {"molecule": 2.0, "Ni1": 1.55, "Cl2": 0.22, "Cl3": 0.22}}]}, "run_times": ["r²SCAN+rVV10 relaxation in our DFT code, with the learned potential PET-MAD choosing the steps, 17 runs (69 to 80 atoms): 149 to 1,014 s each on 16 vCPUs (AMD EPYC, Intel Xeon).", "r²SCAN+rVV10 single point in our DFT code, with a search for lower electronic states, 16 runs (69 to 80 atoms): 85 to 368 s each on 16 vCPUs (AMD EPYC, Intel Xeon).", "search for low forms with the learned potential PET-MAD and D3(BJ), 5 runs (69 to 80 atoms): 645 to 1,428 s each on 16 vCPUs (AMD EPYC, Intel Xeon).", "search for low forms with the learned potential PET-MAD and D3(BJ), 3 runs (69 to 72 atoms): 618 to 865 s each on 32 vCPUs (AMD EPYC, Intel Xeon).", "rev-vdW-DF2 single point in our DFT code, with a search for lower electronic states, 5 runs (69 to 80 atoms): 80 to 119 s each on 16 vCPUs (AMD EPYC).", "RPBE single point in our DFT code, with a search for lower electronic states, 5 runs (69 to 80 atoms): 42 to 66 s each on 16 vCPUs (AMD EPYC).", "HSE06-D3(BJ) single point in our DFT code, with a search for lower electronic states, 3 runs (69 to 72 atoms): 21 to 25 s each on one H200.", "ωB97M-V single point in our DFT code, with a search for lower electronic states, 3 runs (69 to 72 atoms): 49 to 63 s each on one H200.", "anneals by molecular dynamics, and relaxations with a learned potential, and not DFT, 4 runs (69 to 80 atoms): 73 to 121 s each on one shared H100.", "HSE06-D3(BJ) single point in our DFT code, with a search for lower electronic states, 2 runs (76 to 80 atoms): 460 to 761 s each on 16 vCPUs (AMD EPYC, Intel Xeon).", "ωB97M-V single point in our DFT code, with a search for lower electronic states, 2 runs (76 to 80 atoms): 1,479 to 3,563 s each on 16 vCPUs (AMD EPYC, Intel Xeon).", "search for a molecule's low forms with the learned potential OrbMol-v2, 4 runs (2 to 11 atoms): 9 to 24 s each on 8 vCPUs (AMD EPYC, Intel Xeon).", "r²SCAN+rVV10 relaxation of a molecule in our DFT code, with the learned potential OrbMol-v2 choosing the steps, 7 runs (2 to 11 atoms): 13 to 263 s each on 16 vCPUs (AMD EPYC, Intel Xeon).", "r²SCAN+rVV10 single point of a molecule in our DFT code, with a search for lower electronic states, 5 runs (2 to 11 atoms): 37 to 630 s each on 8 vCPUs (AMD EPYC, Intel Xeon).", "rev-vdW-DF2 single point of a molecule in our DFT code, with a search for lower electronic states, 3 runs (2 to 6 atoms): 20 to 54 s each on 8 vCPUs (AMD EPYC).", "RPBE single point of a molecule in our DFT code, with a search for lower electronic states, 3 runs (2 to 6 atoms): 9 to 25 s each on 8 vCPUs (AMD EPYC).", "HSE06-D3(BJ) single point of a molecule in our DFT code, with a search for lower electronic states, 2 runs (2 to 6 atoms): 17 to 24 s each on 8 vCPUs (AMD EPYC).", "ωB97M-V single point of a molecule in our DFT code, with a search for lower electronic states, 2 runs (2 to 6 atoms): 60 to 80 s each on 8 vCPUs (AMD EPYC).", "r²SCAN+rVV10 single point of a molecule in our DFT code, with a search for lower electronic states (11 atoms): 122 s on 16 vCPUs (AMD EPYC).", "rev-vdW-DF2 single point of a molecule in our DFT code, with a search for lower electronic states (11 atoms): 37 s on 16 vCPUs (AMD EPYC).", "RPBE single point of a molecule in our DFT code, with a search for lower electronic states (11 atoms): 19 s on 16 vCPUs (AMD EPYC).", "HSE06-D3(BJ) single point of a molecule in our DFT code, with a search for lower electronic states (11 atoms): 93 s on 16 vCPUs (Intel Xeon).", "ωB97M-V single point of a molecule in our DFT code, with a search for lower electronic states (11 atoms): 770 s on 16 vCPUs (Intel Xeon).", "HSE06-D3(BJ) single point of a molecule in our DFT code, with a search for lower electronic states (3 atoms): 13 s on one H200.", "ωB97M-V single point of a molecule in our DFT code, with a search for lower electronic states (3 atoms): 22 s on one H200.", "r²SCAN+rVV10 single point of the bulk crystal in our DFT code, with a search for lower electronic states (3 atoms): 4 s on 16 vCPUs (AMD EPYC).", "rev-vdW-DF2 single point of the bulk crystal in our DFT code, with a search for lower electronic states (3 atoms): 5 s on 16 vCPUs (AMD EPYC).", "RPBE single point of the bulk crystal in our DFT code, with a search for lower electronic states (3 atoms): 4 s on 16 vCPUs (AMD EPYC).", "HSE06-D3(BJ) single point of the bulk crystal in our DFT code, with a search for lower electronic states (3 atoms): 46 s on 16 vCPUs (AMD EPYC).", "ωB97M-V single point of the bulk crystal in our DFT code, with a search for lower electronic states (3 atoms): 14 s on one H200."]}